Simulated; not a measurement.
{"formula": "CdSbS2Br", "space_group": "C2/m", "property": "electronic permittivity and Born charges", "method": {"name": "HSE06 perturbation theory, with the ions held, on the structure from r²SCAN", "program": "dft", "known_error": "In our tests of HSE06 on 19 crystals without moments, the electronic permittivity was typically 2% from the measured one, and at worst 35% too low."}, "notes": ["The indices and the reflectance, at normal incidence, hold well below the gap and above the vibrations, and the polarisability is by Clausius and Mossotti's relation. A single permittivity is a mean over directions, and the single index and the reflectance follow from the mean electronic permittivity. The principal indices are listed lowest first, and the birefringence is their spread.", "Tensors have x along a and y in the plane of a and b, and a Born tensor is that of the atom at its site's listed position, with a row for each direction of the field. An element's sites are numbered in the structure's order.", "The structure's stability wasn't tested in HSE06.", "The values leave out spin–orbit coupling.", "The remaining notes are on the crystal's structure and ground state.", "The gap in r²SCAN is typically 20 to 30% too narrow, by our tests."], "caution": "Some of these results are doubtful; see the notes after them.", "structure": {"cell": {"a": 13.068, "b": 3.941, "c": 9.822, "beta": 91.62}, "sites": [["Cd", "2a", 0, 0, 0], ["Cd", "2c", 0, 0, 0.5], ["Sb", "4i", 0.2886, 0, 0.1847], ["S", "4i", 0.0839, 0, 0.7609], ["S", "4i", 0.3548, 0, 0.9505], ["Br", "4i", 0.3662, 0, 0.5741]], "relaxed_in": "r²SCAN", "starting_structure": "a measured one from the Crystallography Open Database"}, "values": {"electronic_permittivity": 6.88, "refractive_index": 2.62, "principal_refractive_indices": [2.36, 2.584, 2.898], "birefringence": 0.538, "reflectance_below_the_gap": 0.201, "electronic_polarisability_Å3_per_formula_unit": 20.0, "electronic_permittivity_tensor": [[6.39, 0, 0.49], [0, 8.4, 0], [0.49, 0, 5.86]], "born_charges_e": [{"site": "Cd1", "mean": 2.84, "tensor": [[4.06, 0, -0.76], [0, 3.02, 0], [-0.3, 0, 1.42]]}, {"site": "Cd2", "mean": 2.97, "tensor": [[2.68, 0, 0.87], [0, 2.76, 0], [0.16, 0, 3.48]]}, {"site": "Sb", "mean": 3.89, "tensor": [[2.8, 0, 0.49], [0, 6.12, 0], [0.46, 0, 2.76]]}, {"site": "S1", "mean": -2.58, "tensor": [[-1.99, 0, -0.34], [0, -4.07, 0], [-0.6, 0, -1.68]]}, {"site": "S2", "mean": -2.55, "tensor": [[-2.65, 0, -0.4], [0, -3.2, 0], [-0.24, 0, -1.81]]}, {"site": "Br", "mean": -1.67, "tensor": [[-1.54, 0, 0.2], [0, -1.74, 0], [0.44, 0, -1.72]]}]}, "ground_state": {"method": "r²SCAN", "program": "dft", "energy_above_hull_meV_per_atom": 0, "magnetic_order": "none"}, "notes_on_the_results": {"notes": ["Those differ slightly, which adds to the error of any difference between the runs, and can by itself fail a check.", "The field's k-mesh was a little too coarse. So HSE06's response is corrected by two thirds of the change that r²SCAN shows from that mesh to a converged one, since HSE06's electronic permittivity changed by about that share in our tests. Uncorrected, the mean electronic permittivity is 6.67.", "Light that passes straight through the layers has indices of 2.407 and 2.898, which differ by 0.491."]}, "run_times": {"this_property": ["HSE06 single point (10 atoms, 24 k-points): 9 s on 16 vCPUs (AMD EPYC).", "HSE06 DFPT permittivity and Born charges with their ground state (10 atoms, 24 k-points): 7.0 min on 16 vCPUs (AMD EPYC).", "r²SCAN DFPT permittivity and Born charges with their ground state (10 atoms, 24 k-points): 23 s on 16 vCPUs (AMD EPYC).", "r²SCAN DFPT permittivity and Born charges with their ground state (10 atoms, 81 k-points, further k-points of its own for the field's response): 22 s on 16 vCPUs (AMD EPYC).", "Together these used 2.1 vCPU-hours."]}}